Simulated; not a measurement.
{"formula": "TmCo6Ge6", "space_group": "P6/mmm", "property": "orbital make-up of the electronic states", "method": {"name": "r²SCAN, with Löwdin's projections of the states", "program": "our DFT code", "known_error": "In our tests on 61 crystals, our DFT code and VASP agreed within 0.05 eV on a centre and 1 point on a share nine times in ten, but another choice of orbitals often changes a share by 10 to 60% of itself, and typically moves a centre by 0.1 eV, or by 0.3 for an early metal's d and 0.7 for a metal's p."}, "notes": ["Our DFT code projects the states on free atoms' orbitals, made orthogonal by Löwdin's method, and our own script averages over energy, so counts and shares are approximate.", "A shell's centre is the mean energy of the middle 80% of its filled states, over all its element's atoms, and its marks are the means around their 10% and 90% points. Its count includes its share of the bonds, so a formally empty shell has one too.", "Energies are from the Fermi level, and states are counted down to −12 eV, or −17 for Tm 5d, Ge 4s and Ge 4p. A shell may have gaps between its marks, so its centre is a mean and needn't be a level. Weight in a distant band can pull a mark far out, and the centre too.", "Densities of states are of both spins, and are converged to about 5%, except beside narrow peaks and in dips. Those at the Fermi level are averaged over about 0.1 eV, so beside a steep edge they take in its tail.", "The rest of the states lies in shells that aren't named, such as most elements' outer s, or in no orbital, as between the atoms. Most metals' empty p shells aren't projected on, so their neighbours' counts and shares take in part of that weight.", "The d shell of Tm is wide enough to take in part of the neighbours' states, so its weight in the filled states and at the Fermi level can be too high.", "The remaining notes are on the crystal's structure and ground state.", "Tm is calculated as trivalent, with its 4f electrons held in the core, so their moment and levels are left out. Its PAW file is pslibrary's, regenerated with an added f projector that was set by agreement with VASP.", "r²SCAN puts the magnetic metals Cr, Fe and Co too low in energy beside many of their compounds, so one that has been made can seem unstable, most of all where that element is among its competing phases.", "A non-collinear magnetic order, of which none was calculated, may be lower.", "r²SCAN can give a metal moments that are too large, or that the real one lacks, and can choose the wrong order."], "values": {"filled_shells": {"Tm 5d": {"electrons_per_atom": 2.5, "centre_eV": -4.02, "lower_mark_eV": -9.6, "upper_mark_eV": -1.2}, "Co 3d": {"electrons_per_atom": 8.0, "centre_eV": -1.95, "lower_mark_eV": -4.1, "upper_mark_eV": -0.6}, "Ge 4s": {"electrons_per_atom": 1.4, "centre_eV": -9.37, "lower_mark_eV": -12.1, "upper_mark_eV": -4.6}, "Ge 4p": {"electrons_per_atom": 2.9, "centre_eV": -4.23, "lower_mark_eV": -8.5, "upper_mark_eV": -1.6}}, "states_at_the_fermi_level_per_eV_per_atom": 0.23, "mean_states_per_eV_per_atom_in_ranges_from_the_fermi_level": {"−1.5 to 0 eV": 1.16, "−0.3 to 0 eV": 0.34, "0 to 0.3 eV": 0.33, "0 to 1.5 eV": 0.54}, "shares_at_the_fermi_level_percent": {"Co 3d": 71, "Ge 4p": 19, "Tm 5d": 5, "Ge 4s": 2, "the rest": 3}, "states_at_the_fermi_level_per_eV_per_atom_of_its_element": {"Tm 5d": 0.16, "Co 3d": 0.36, "Ge 4s": 0.009, "Ge 4p": 0.095}}, "structure": {"cell": {"a": 5.049, "c": 7.758}, "sites": [["Tm", "1a", 0, 0, 0], ["Co", "6i", 0.5, 0, 0.2505], ["Ge", "2c", "1/3", "2/3", 0], ["Ge", "2d", "1/3", "2/3", 0.5], ["Ge", "2e", 0, 0, 0.3444]], "relaxed_in": "r²SCAN", "starting_structure": "a calculated one from the Materials Project"}, "ground_state": {"method": "r²SCAN", "program": "our DFT code", "energy_above_hull_meV_per_atom": 62, "magnetic_order_without_4f_moments": "antiferromagnetic"}, "notes_on_the_results": {"notes": ["Within 1.5 eV of the Fermi level the density of states, per eV and atom and averaged over about 0.1 eV, is highest (1.90) at −0.90 eV. It stays above half of that from −1.43 to −0.38 eV. Within 1.5 eV of the Fermi level it is lowest (0.23) at the Fermi level."]}, "run_times": {"this_property": ["Our DFT code, r²SCAN single point with density of states (13 atoms, 320 k-points, 2,025-point k-mesh for the density of states, spin-polarised): 3.1 min on 16 vCPUs (AMD EPYC)."]}}